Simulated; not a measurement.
{"formula": "Zr5HgIn4", "space_group": "P4/mmm", "property": "optical response and colour of a metal", "method": {"name": "r²SCAN", "program": "dft", "known_error": "In our tests on 21 metals, its reflectance near 633 nm missed the measured one by 4 percentage points in the median, but by 19 to 28 in copper, TiN and AuAl₂, and in an earlier test by 38 in VN."}, "notes": ["The spectrum is that of independent particles, without local fields or spin–orbit coupling. The free electrons' damping isn't calculated, but taken as 0.1 eV. The transitions between bands are smeared by 0.1 eV, and their lifetimes, which would smooth peaks and dips, are left out.", "A reflectance is a flat surface's at normal incidence, and the colour is that of its mirror reflection in daylight. They and ε are means over polarisations. The film is free-standing and has that mean ε, and the sunlight is AM1.5G. The sphere is far smaller than the wavelength, and a value for a range is a mean over photon energy.", "The lowest plasmon is taken as the first energy at which ε₁ rises through zero with an ε₂ under 2, or under 5 if that zero is sharp. The strongest peak of energy loss can lie far higher. Over 8 eV ε₁ often grazes zero, so the plasmon can be many eV wide, and another zero could have counted. Its energy hasn't been tested against measurement."], "values": {"unscreened_plasma_energy_of_free_electrons_eV": 4.42, "least_unscreened_plasma_energy_over_polarisations_eV": 2.94, "polarisation_of_plasmon_and_onset": "across c", "lowest_plasmon_eV": 14.3, "interband_onset_eV": null, "reflectance_percent": {"450 nm": 46, "550 nm": 45, "633 nm": 47, "650 nm": 47}, "permittivity_at_633_nm": {"ε1": 3.2, "ε2": 16}, "interband_ε2": {"0.5 eV": 46, "0.75 eV": 32, "1 eV": 25, "1.25 eV": 19, "1.5 eV": 16, "2 eV": 16, "3 eV": 16, "5 eV": 12}, "colour_CIELAB": {"L*": 73, "a*": 2, "b*": 0, "C*": 2}, "sunlight_absorbed_by_an_opaque_piece_percent": 46, "daylight_through_a_10_nm_film_percent": 29, "width_of_hyperbolic_range_eV": 0.0, "absorption_of_a_small_sphere_in_water_um2_per_um3": {"400 to 700 nm": 14, "700 to 1350 nm": 7.2}, "mean_interband_ε2_from_800_to_2500_nm": 26}, "structure": {"cell": {"a": 3.142, "c": 22.053}, "sites": [["Zr", "1a", 0, 0, 0], ["Zr", "2g", 0, 0, 0.2022], ["Zr", "2g", 0, 0, 0.4023], ["Hg", "1d", 0.5, 0.5, 0.5], ["In", "2h", 0.5, 0.5, 0.101], ["In", "2h", 0.5, 0.5, 0.3024]], "relaxed_in": "r²SCAN", "starting_structure": "a calculated one from the Alexandria database"}, "ground_state": {"method": "r²SCAN", "program": "dft", "energy_above_hull_meV_per_atom": 0, "magnetic_order": "none"}, "notes_on_the_results": {"notes": ["The free electrons' plasma energy is 4.42 eV (5.0 across c and 2.9 along c). The plasmon is given for light polarised across c, where the crystal conducts best. That polarisation's ε₁ first rises through zero at 1.55 eV, but with an ε₂ of 16 that is too damped to count as a plasmon. The lowest zero that is sharp, or has little loss, is the plasmon at 14.30 eV.", "For light polarised across c, the ε₂ of the transitions between bands is already over 1 at 0.3 eV, the lowest energy that is looked at, so no onset is given. A clear window, in which it stays under 1 just above the plasmon, is looked for only where the plasmon lies under 5 eV.", "The absorption of a small sphere of it in water has no strong, clear peak between 0.5 and 5 eV, but rises to 41 μm² per μm³ by 5 eV. The sphere's plasmon needs ε₁ near −3.5 and a small ε₂.", "From 4.61 eV to 5.80 eV, ε₁ is negative for one polarisation and positive for another, and that is the widest of several such stretches. But to count as hyperbolic it has to be larger in size than ε₂ in both, and no such range is 0.05 eV wide. Within that stretch it comes nearest at 4.97 eV, where ε is −3.3 + 13i across c and 2.5 + 9.9i along c."]}, "run_times": {"this_property": ["r²SCAN single point with independent-particle optics (10 atoms, 288 k-points, 87 empty bands): 27 min on 4 vCPUs (AMD EPYC)."]}}